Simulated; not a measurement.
{"formula": "NbP3O9", "space_group": "Cc", "property": "magnetic ordering temperature, exchange couplings and magnons", "method": {"name": "r²SCAN fit to collinear orders' energies, with a classical Monte Carlo", "program": "The DFT code and UppASD 6.0.2", "known_error": "On insulators in our tests, it came within a quarter of the measured ordering temperature for 8 of 17, and was mostly too high."}, "notes": ["These values belong to the calculated collinear order, which may well not be the real one, and another order would have others.", "The couplings are from the energies of collinear orders, with the relaxed crystal held. 16 runs were made, in cells of up to 52 atoms. The k-meshes have 30 to 60 points.", "The Curie–Weiss temperature is much rougher than an ordering temperature, and can have the wrong sign where couplings compete.", "A coupling's neighbours are the number of such pairs that an atom of its first site has, on average.", "With the same couplings, quantum spins S would have mean-field and Curie–Weiss temperatures (S + 1)/S times as large as these classical ones.", "The remaining notes are on the crystal's structure and ground state.", "r²SCAN can choose the wrong magnetic order, or give one to a crystal that really has none."], "caution": "Some of these results are doubtful; see the notes after them.", "values": {"curie_temperature_K": 6.7, "mean_field_temperature_K": 11, "curie_weiss_temperature_K": 11, "model_keeps_the_order": true, "magnon_bandwidth_meV": 5.8, "spin_wave_stiffness_meV_Å2": 11, "exchange_stiffness_pJ_per_m": 0.05, "mean_spins_with_what_they_induce_μB": {"Nb": 2.0}, "chief_couplings": [{"pair": "Nb–Nb", "distance_Å": 5.5, "neighbours": 2, "J_meV": 1.07}, {"pair": "Nb–Nb", "distance_Å": 5.98, "neighbours": 2, "J_meV": 0.38}, {"pair": "Nb–Nb", "distance_Å": 6.63, "neighbours": 2, "J_meV": 0.04}, {"pair": "Nb–Nb", "distance_Å": 7.65, "neighbours": 2, "J_meV": -0.03}, {"pair": "Nb–Nb", "distance_Å": 8.46, "neighbours": 2, "J_meV": 0.02}]}, "structure": {"cell": {"a": 13.776, "b": 6.635, "c": 9.736, "beta": 127.55}, "sites": [["Nb", "4a", 0, 0.2377, 0], ["P", "4a", 0.1443, 0.4126, 0.8256], ["P", "4a", 0.2569, 0.0681, 0.7661], ["P", "4a", 0.3553, 0.3983, 0.6715], ["O", "4a", 0.045, 0.339, 0.8303], ["O", "4a", 0.1085, 0.479, 0.1658], ["O", "4a", 0.1398, 0.0159, 0.1109], ["O", "4a", 0.2347, 0.2325, 0.863], ["O", "4a", 0.2323, 0.4437, 0.4853], ["O", "4a", 0.3239, 0.1809, 0.7022], ["O", "4a", 0.346, 0.0771, 0.4025], ["O", "4a", 0.3697, 0.462, 0.3032], ["O", "4a", 0.461, 0.3802, 0.668]], "relaxed_in": "r²SCAN", "starting_structure": "a calculated one from the Alexandria database"}, "ground_state": {"method": "r²SCAN", "program": "dft", "energy_above_hull_meV_per_atom": 76, "magnetic_order": "ferromagnetic", "kind_of_order_is_decided_in_this_method": false}, "notes_on_the_results": {"notes": ["They are fitted to E = −Σ J e·e over pairs of unit vectors, so a positive J favours parallel spins. There are 7 couplings, out to 8.5 Å, which take in those of longer bonds. Of the couplings, 2 are too small to tell from none, and taken as none. The fit has no separate term for one bond within that reach, at 8.46 Å, so its coupling is either missing or taken in by others. The fit misses the energies by 0.01 meV per spin, where those energies span 2.9 meV per spin.", "All of one atom's couplings add up to: Nb +2.95 meV.", "In the model this order is stable against every small turn, so no spiral, canting or other order lies lower.", "The magnons are from linear spin-wave theory without anisotropy. Their stiffness is the geometric mean of three principal values that run from 4.8 to 33 meV Å².", "The remaining notes are on the crystal's structure and ground state.", "The magnetic order is undecided, since the lowest states are too close to rank with confidence.", "The gap depends on the order: in r²SCAN and on the same k-points, another state, with opposed spins and no net moment, has a gap that is 0.08 eV wider.", "Without a U, the gap in r²SCAN of a compound with moments on an open d shell can be several times too narrow."]}, "run_times": {"this_property": ["r²SCAN single point, 16 runs (spin-polarised): from 21 s (26 atoms, 60 k-points) to 99 s (52 atoms, 36 k-points) on 16 vCPUs (AMD EPYC), summing to 16 min.", "UppASD, classical Heisenberg Monte Carlo temperature scan with the model's ground state and spin waves (2 spins and 10 couplings per cell, supercells of some thousands of spins): 23 s on 16 vCPUs (AMD EPYC).", "Together these used 4.5 vCPU-hours."]}}